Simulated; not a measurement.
{"formula": "NaTlTe2", "space_group": "P-6m2", "property": "band gap", "method": {"name": "HSE06, without phonons or spin–orbit coupling, but for the values that name the coupling", "program": "dft", "known_error": "In our tests HSE06 closed several narrow gaps, of up to 0.3 eV, and an optical one of 0.75 eV. A zero can also be false where the real crystal has a lower symmetry."}, "notes": ["The calculation keeps the crystal's symmetry, so it could miss a gap that needs orbitals or charges to order, or atoms to pair."], "caution": "The crystal's structure or ground state is in some doubt; see the notes after the results.", "values": {"band_gap_eV": 0.0, "band_gap_with_spin_orbit_eV": 0.0}, "structure": {"cell": {"a": 4.962, "c": 6.57}, "sites": [["Na", "1a", 0, 0, 0], ["Tl", "1d", "1/3", "2/3", 0.5], ["Te", "2i", "2/3", "1/3", 0.2181]], "relaxed_in": "r²SCAN+rVV10", "starting_structure": "a calculated one, made by putting other elements into a structure from the Materials Project or the Crystallography Open Database and relaxing it with the learned potential PET-OMat"}, "ground_state": {"method": "r²SCAN+rVV10", "program": "dft", "energy_above_hull_meV_per_atom": 57, "band_gap_eV": 0.0, "band_gap_with_spin_orbit_eV": 0.0, "magnetic_order": "none"}, "notes_on_the_results": {"notes": ["The bands touch, cross or nearly do, so any gap is under 0.05 eV.", "The band edges aren't followed once the gap has closed, so how far the bands overlap or have crossed is unknown.", "When HSE06 is made self-consistent with spin–orbit coupling, any gap is still under 0.05 eV.", "The remaining notes are on the crystal's structure and ground state.", "The ground state's bands, in r²SCAN+rVV10, touch or overlap only slightly, and that functional can close a real gap.", "Spin–orbit coupling takes the ground state's density of states at the Fermi level from 0.01 to 0.04 per eV per atom."]}, "run_times": {"this_property": ["HSE06 single point with band energies, 4 runs (4 atoms, 144 k-points): from 20 s (bands at 11 k-points) to 38 s (bands at 12 k-points) on 16 vCPUs, summing to 1.9 min.", "HSE06+SOC single point with band energies (4 atoms, 144 k-points, bands at 3 k-points): 3.2 min on 16 vCPUs (Intel Xeon).", "Together these used 83 vCPU-minutes."]}}